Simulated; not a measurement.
{"formula": "Dy5Mo2O12", "space_group": "C2", "property": "orbital make-up of the electronic states", "method": {"name": "r²SCAN+U (U = 2.7 eV on Mo), with Löwdin's projections of the states", "program": "our DFT code", "known_error": "In our tests on eleven compounds of Cr to Ni, VASP's U, which acts on other orbitals than our DFT code's, gave the d states 1 to 9 points more of the valence edge, in one made the lowest empty state another band's, and moved the d states' centre up by up to 0.4 eV and the anion's p down by up to 0.6 in the five where those were compared, while another choice of orbitals often changes a share by 10 to 60% of itself."}, "notes": ["Our DFT code projects the states on free atoms' orbitals, made orthogonal by Löwdin's method, and our own script averages over energy, so counts and shares are approximate.", "A shell's centre is the mean energy of the middle 80% of its filled states, over all its element's atoms, and its marks are the means around their 10% and 90% points. Its count includes its share of the bonds, so a formally empty shell has one too.", "What a shell has below the lowest energy that is counted, as in the 2s bands of N, O and F, is left out, so its count can be short.", "Energies are from the valence-band top, and states are counted down to −12 eV. A shell may have gaps between its marks, so its centre is a mean and needn't be a level. Weight in a distant band can pull a mark far out, and the centre too.", "The U lowers the filled states of the shell that it acts on and raises the empty ones, so these figures depend on its size.", "The shares of the highest filled and the lowest empty state are means over any states that are degenerate with them. Those within 0.3 eV can differ, since a flatter band nearby can outweigh that state.", "The rest of the states lies in shells that aren't named, such as most elements' outer s, or in no orbital, as between the atoms. Most metals' empty p shells aren't projected on, so their neighbours' counts and shares take in part of that weight.", "The d shell of Dy is wide enough to take in part of the neighbours' states, so its weight in the filled states can be too high.", "The remaining notes are on the crystal's structure and ground state.", "Dy is calculated as trivalent, with its 4f electrons held in the core, so their moment and levels are left out. Its PAW file is pslibrary's, regenerated with an added f projector that was set by agreement with VASP.", "The gap in r²SCAN+U may be too narrow, but a U on Mo or W can also open a gap in a crystal that is really a metal.", "r²SCAN+U can choose the wrong magnetic order, or give one to a crystal that really has none.", "With a U, an order of the d orbitals can distort a crystal far more than it really does."], "caution": "The crystal's structure or ground state is in some doubt; see the notes after the results.", "structure": {"cell": {"a": 12.243, "b": 5.747, "c": 7.478, "beta": 107.97}, "sites": [["Dy", "2a", 0, 0, 0], ["Dy", "4c", 0.1866, 0.5044, 0.3231], ["Dy", "4c", 0.1951, 0.5001, 0.861], ["Mo", "2b", 0, 0.2391, 0.5], ["Mo", "2b", 0, 0.7944, 0.5], ["O", "4c", 0.0003, 0.5133, 0.6835], ["O", "4c", 0.0005, 0.0146, 0.2972], ["O", "4c", 0.1534, 0.7503, 0.0728], ["O", "4c", 0.1563, 0.2545, 0.0772], ["O", "4c", 0.1592, 0.7504, 0.582], ["O", "4c", 0.1687, 0.2665, 0.5839]], "relaxed_in": "r²SCAN+U (U = 2.7 eV on Mo)", "starting_structure": "a calculated one from the Materials Project"}, "values": {"filled_shells": {"Dy 5d": {"electrons_per_atom": 1.2, "centre_eV": -3.8, "lower_mark_eV": -5.8, "upper_mark_eV": -2.3}, "Mo 4d": {"electrons_per_atom": 3.7, "centre_eV": -4.62, "lower_mark_eV": -6.7, "upper_mark_eV": -0.8}, "O 2p": {"electrons_per_atom": 4.9, "centre_eV": -3.53, "lower_mark_eV": -5.8, "upper_mark_eV": -2.0}}, "shares_within_0.3_eV_of_the_valence_band_top_percent": {"Mo 4d": 48, "O 2p": 44, "Dy 5d": 5, "the rest": 4}, "shares_within_0.3_eV_of_the_conduction_band_bottom_percent": {"Mo 4d": 66, "O 2p": 26, "Dy 5d": 5, "the rest": 3}, "shares_of_the_highest_filled_state_percent": {"Mo 4d": 47, "O 2p": 45, "Dy 5d": 5, "the rest": 3}, "shares_of_the_lowest_empty_state_percent": {"Mo 4d": 74, "O 2p": 20, "Dy 5d": 5, "the rest": 2}}, "ground_state": {"method": "r²SCAN+U", "program": "our DFT code", "energy_above_hull_meV_per_atom": 0, "magnetic_order_without_4f_moments": "antiferromagnetic"}, "notes_on_the_results": {"notes": ["The remaining notes are on the crystal's structure and ground state.", "The crystal's relaxation began in space group C2/m with 19 atoms in the primitive cell, and didn't keep that symmetry.", "The electrons with a U may settle in several states, and this is the lowest that a search found in this cell.", "A U works against bonds between atoms of Mo or W, and favours moments in their place: in our tests with r²SCAN, it removed the pairs of MoO₂'s measured structure, and took the real La₂Mo₂O₇ from 9 to 67 meV per atom above the hull. Here such atoms have moments and lie near enough to bond, so those moments, the structure and any gap may be false."]}, "run_times": {"this_property": ["Our DFT code, r²SCAN+U single point with density of states (38 atoms, 48 k-points, 432-point k-mesh for the density of states, spin-polarised): 14 min on 16 vCPUs (AMD EPYC)."]}}